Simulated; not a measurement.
{"formula": "Ag2ScGaSe4", "space_group": "I-4", "property": "point defect", "of": {"defect": "Ga vacancy"}, "method": {"name": "r²SCAN+rVV10 supercell at one k-point, searched from several starting structures in PBEsol, corrected for its size, and set against HSE06's band edges", "program": "VASP 6.6.1, with our DFT code for the band edges and the permittivity, and pydefect 0.10.1 for the correction"}, "notes": ["Charges from +3 to −3 were calculated, in a supercell of 48 atoms whose images lie 11.1 Å apart. There, at one mean-value k-point, away from Γ, VASP relaxed 40 defect structures with PBEsol, and then, with r²SCAN+rVV10, the best at each charge that the defect held. A relaxation stops, often at its first step in the second functional, once it is predicted to gain under 4 meV more in the first or 8 meV in the second, and that gain is counted. One that runs out of steps may have up to 50 meV left. The size correction (after Kumagai and Oba) uses a static permittivity of 9.6 to 10.2 by axis.", "Only the nearest neighbours are listed, so longer bonds may be left out.", "The remaining notes are on the crystal's structure and ground state.", "r²SCAN+rVV10 puts Cu's and Ag's filled d levels too high, so such a compound's gap is typically 0.6 to 1.1 eV too narrow, and can close."], "caution": "Some of these results are doubtful; see the notes after them.", "values": {"stable_charges": null, "transition_levels": null, "formation_energy_with_fermi_level_at_valence_band_top_eV": null, "formation_energy_with_fermi_level_in_mid_gap_eV": null}, "structure": {"cell": {"a": 5.967, "c": 11.615}, "sites": [["Ag", "2a", 0, 0, 0], ["Ag", "2c", 0, 0.5, 0.25], ["Sc", "2b", 0, 0, 0.5], ["Ga", "2d", 0, 0.5, 0.75], ["Se", "8g", 0.2278, 0.263, 0.63]], "relaxed_in": "r²SCAN+rVV10", "starting_structure": "a calculated one from the Alexandria database"}, "ground_state": {"method": "r²SCAN+rVV10", "program": "our DFT code", "energy_above_hull_meV_per_atom": 101, "magnetic_order": "none"}, "notes_on_the_results": {"notes": ["The band edges are HSE06's, by our DFT code, 2.5 eV apart. Aligned by the mean electrostatic potential, HSE06's valence-band top lies 0.38 eV below r²SCAN+rVV10's, and its conduction-band bottom 0.29 eV above r²SCAN+rVV10's, whose gap is 1.79 eV with the supercell's settings. Unless it is said below, a deep level stays put while those edges move, so its depth changes by that edge's shift.", "The defect's levels aren't settled, since at a charge of +3 and +1 the whole cell rearranged. Started from the same rearrangement, the perfect supercell gains nothing that matters in PBEsol, so the rearrangement is the defect's own, and reaches too far for this cell.", "The study goes on without counting those runs of the defect, so none of the numbers below is settled. As the Fermi level rises through the gap, the defect's charge goes from +1 to 0, then −1, then −2, then −3. (+1/0) lies 0.67 eV above the valence-band top and 1.78 eV below the conduction-band bottom. (0/−1) lies 0.94 eV above the valence-band top and 1.52 eV below the conduction-band bottom. (−1/−2) lies 1.30 eV above the valence-band top and 1.16 eV below the conduction-band bottom. (−2/−3) lies 1.54 eV above the valence-band top and 0.92 eV below the conduction-band bottom.", "At a charge of −3, its 4 nearest Se (at first 2.41 Å away) move about 0.15 Å inwards. At a charge of −2, with one unpaired electron and 43% of the atoms' spin on three Se, its 4 nearest Se (at first 2.41 Å away) move about 0.1 Å inwards. At a charge of −1, one Ag atom nearby moves 1.0 Å away from the site, and then has 3 Se at 2.58 to 2.63 Å and 1 Ag at 3.09 Å, while 4 other Ag atoms move 0.6 to 0.8 Å, and two Se have formed a bond of 2.41 Å. At a charge of 0, with one unpaired electron and 38% of the atoms' spin on two Se and one Ag, one Ag atom nearby moves 1.0 Å away from the site, and then has 3 Se at 2.58 to 2.64 Å and 1 Ag at 3.14 Å, while 5 other Ag atoms move 0.6 to 1.0 Å, and two Se have formed a bond of 2.39 Å. At a charge of +1, its 4 nearest Se (at first 2.41 Å away) move by 0.3 to 0.6 Å inwards, and 4 atoms have between them formed 2 Se–Se bonds of 2.42 Å.", "Formation energy, not settled: 1.90 eV with the Fermi level in mid-gap (1.53 eV at the valence-band top and −1.40 eV at the conduction-band bottom), under the conditions of growth that favour the defect most, with a chemical potential, counted from the element at 0 K, of −1.80 eV for Ga, in equilibrium with solid AgGaSe₂ from the Materials Project and solid AgSe₂ (structure by analogy). Under the conditions that favour it least, it costs 0.54 eV more. Where the energy is below zero, the defect would form until it had moved the Fermi level. These energies put the crystal 101 meV per atom above its competing phases of other formulas, so it is taken as level with them, which narrows the chemical potentials' range or fixes them.", "At a charge of −2 the defect can capture a hole from the valence-band top, which frees 1.30 eV. Its luminescence isn't settled, since its levels aren't, so these numbers are only for information. The atoms then move, by 22.8 amu^½ Å in mass-weighted distance, and give 0.33 eV to phonons, so the emission peaks at 0.97 eV. Of that relaxation, 0.09 eV is the correction for the cell's size, mostly for the ions' polarisation beyond it. The motion and its forces are only those within the cell. By the forces that set off that motion, the phonons' mean energy is 8 meV, and so the Huang–Rhys factor is 40. That makes the band 0.12 eV wide at half its height in the cold, and 0.31 eV at 300 K. The two states' parabolas cross 0.72 eV up, which is the classical barrier to capture without light. Any error in HSE06's gap passes into these energies.", "At a charge of +3, +2, +1 and −1 at least one starting structure didn't settle, or rearranged the whole cell, and is left out. At a charge of −1 or above, the vacancy's holes can bond the anions around it in many ways. So further starting structures brought those anions together, or moved one towards the empty site. The most promising new structures, if any, were also relaxed in r²SCAN+rVV10, and count where it finds them clearly lower. A still lower one isn't ruled out.", "These further numbers aren't settled. States at a charge of +3 and +1 aren't counted, since the whole cell rearranged. If they are counted, then by r²SCAN+rVV10's own states, at +3, +2, +1, 0, −1, −2 and −3, (+1/−1) lies 1.20 eV above the valence-band top, and the uncounted state at a charge of +3 misses being stable by 0.02 eV."], "on_the_method": {"known_error": "This sort of defect wasn't checked systematically, but donors' levels deeper than 0.1 eV were 0.4 eV from measured ones on average, and anion vacancies' 0.6 eV; formation energies were 0.5 eV off for Schottky and Frenkel pairs, nearly all in halides, and a like calculation of neutral oxygen vacancies was 0.8 eV off."}}, "run_times": {"this_property": ["Our DFT code, r²SCAN single point, 2 runs (8 atoms): 7 s (4×4×4 k-mesh) and 14 s (200 k-points) on 4 vCPUs (AMD EPYC).", "Our DFT code, r²SCAN single point with band energies, 4 runs (8 atoms): from 12 s (5×5×5 k-mesh, bands at 4 k-points) to 20 s (4×4×4 k-mesh, bands at 63 k-points) on 4 vCPUs (AMD EPYC), summing to 58 s.", "Our DFT code, HSE06 single point with band energies (8 atoms, 4×4×4 k-mesh, bands at 2 k-points): 2.2 min on 16 vCPUs (AMD EPYC).", "Our DFT code, r²SCAN DFPT Γ-point phonons, permittivity and Born charges with their ground state (8 atoms, 75 k-points, further k-points of its own for the field's response): 31 s on 16 vCPUs (AMD EPYC).", "pydefect, finite-size charge corrections, 56 runs: 2 to 5 s each on 4 vCPUs, summing to 2.2 min.", "Its runs, timed or not, include those on the perfect crystal, and any on an element, but not those behind its hull of competing phases."]}}